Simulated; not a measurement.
{"formula": "C8H10MnN12", "space_group": "P-1", "property": "electric field gradients and quadrupole couplings", "method": {"name": "r²SCAN+rVV10", "program": "dft", "known_error": "In our tests on 74 crystals, none a known magnet or with a U, 83 quadrupole couplings lay typically 10% from the measured ones, but small ones can be far off, and in four salts with nearly degenerate d orbitals Fe's Mössbauer splittings were mostly 1.6 to 3 times too large."}, "notes": ["The gradients are for atoms at rest. Vzz is the tensor's principal value of largest size. A coupling is the size of eQVzz/h, for the isotope's tabulated quadrupole moment Q (Stone, IAEA, INDC(NDS)-0833, 2021). A site's number counts its element's sites in the structure's order.", "The gradients are those of the magnetic state, whose order, uneven filling of the orbitals or slight distortion can give a site a gradient or an asymmetry that the structure's symmetry forbids. Where it makes a site's atoms differ, the largest is given. An NQR line leaves out the hyperfine field of that order, which would split it.", "Our tests had no ²H, and no ¹⁴N in a molecule. Where water or a CH₃, NH₃ or NH₄ group turns, a measured coupling is an average, and can be far smaller.", "The remaining notes are on the crystal's structure and ground state.", "r²SCAN makes azides too stable beside N₂. So an azide can seem stable though the real one would release energy by giving off N₂.", "Without a U, the gap in r²SCAN+rVV10 of a compound with moments on an open d shell can be several times too narrow.", "r²SCAN+rVV10 can choose the wrong magnetic order, or give one to a crystal that really has none."], "caution": "Some of these results are doubtful; see the notes after them.", "values": {"sites": {"Mn": {"Vzz_1e21_V_per_m2": 2.33, "asymmetry": 0.72, "Vzz_axis": "at 46° to its shortest bond (to N)", "isotope": "55Mn", "quadrupole_coupling_size_MHz": 18.6, "highest_NQR_line_MHz": 5.16}, "C1": {"Vzz_1e21_V_per_m2": 2.41, "asymmetry": 0.88}, "C2": {"Vzz_1e21_V_per_m2": 2.69, "asymmetry": 0.53}, "C3": {"Vzz_1e21_V_per_m2": -1.91, "asymmetry": 0.48}, "C4": {"Vzz_1e21_V_per_m2": 2.79, "asymmetry": 0.6}, "N1": {"Vzz_1e21_V_per_m2": -7.22, "asymmetry": 0.38, "isotope": "14N", "quadrupole_coupling_size_MHz": 3.57, "highest_NQR_line_MHz": 3.01}, "N2": {"Vzz_1e21_V_per_m2": -8.18, "asymmetry": 0.42, "isotope": "14N", "quadrupole_coupling_size_MHz": 4.04, "highest_NQR_line_MHz": 3.46}, "N3": {"Vzz_1e21_V_per_m2": -8.32, "asymmetry": 0.03, "isotope": "14N", "quadrupole_coupling_size_MHz": 4.11, "highest_NQR_line_MHz": 3.12}, "N4": {"Vzz_1e21_V_per_m2": 6.5, "asymmetry": 0.12, "isotope": "14N", "quadrupole_coupling_size_MHz": 3.21, "highest_NQR_line_MHz": 2.51}, "N5": {"Vzz_1e21_V_per_m2": -1.73, "asymmetry": 0.95, "isotope": "14N", "quadrupole_coupling_size_MHz": 0.853, "highest_NQR_line_MHz": 0.842}, "N6": {"Vzz_1e21_V_per_m2": -0.88, "asymmetry": 0.13, "isotope": "14N", "quadrupole_coupling_size_MHz": 0.434, "highest_NQR_line_MHz": 0.34}, "H1": {"Vzz_1e21_V_per_m2": 2.76, "asymmetry": 0.1, "isotope": "2H", "quadrupole_coupling_size_MHz": 0.191, "highest_NQR_line_MHz": 0.148}, "H2": {"Vzz_1e21_V_per_m2": 2.91, "asymmetry": 0.2, "isotope": "2H", "quadrupole_coupling_size_MHz": 0.201, "highest_NQR_line_MHz": 0.161}, "H3": {"Vzz_1e21_V_per_m2": 3.46, "asymmetry": 0.17, "isotope": "2H", "quadrupole_coupling_size_MHz": 0.239, "highest_NQR_line_MHz": 0.19}, "H4": {"Vzz_1e21_V_per_m2": 2.87, "asymmetry": 0.11, "isotope": "2H", "quadrupole_coupling_size_MHz": 0.199, "highest_NQR_line_MHz": 0.154}, "H5": {"Vzz_1e21_V_per_m2": 2.84, "asymmetry": 0.07, "isotope": "2H", "quadrupole_coupling_size_MHz": 0.196, "highest_NQR_line_MHz": 0.151}}}, "structure": {"cell": {"a": 3.43, "b": 7.633, "c": 12.36, "alpha": 102.11, "beta": 97.06, "gamma": 97.99}, "sites": [["Mn", "1a", 0, 0, 0], ["C", "2i", 0.0245, 0.2989, 0.2138], ["C", "2i", 0.0487, 0.3871, 0.3281], ["C", "2i", 0.1853, 0.0431, 0.265], ["C", "2i", 0.2115, 0.1305, 0.376], ["N", "2i", 0.02, 0.4411, 0.6434], ["N", "2i", 0.0908, 0.1308, 0.1838], ["N", "2i", 0.1444, 0.3001, 0.4088], ["N", "2i", 0.4597, 0.8297, 0.0286], ["N", "2i", 0.4654, 0.3858, 0.8628], ["N", "2i", 0.4952, 0.7194, 0.0837], ["H", "2i", 0.0549, 0.6317, 0.8515], ["H", "2i", 0.07, 0.3938, 0.5632], ["H", "2i", 0.1601, 0.3931, 0.7053], ["H", "2i", 0.2396, 0.9051, 0.2404], ["H", "2i", 0.2883, 0.061, 0.4419]], "relaxed_in": "r²SCAN+rVV10", "starting_structure": "a measured one from the Crystallography Open Database"}, "ground_state": {"method": "r²SCAN+rVV10", "program": "dft", "energy_above_hull_meV_per_atom": 242, "magnetic_order": "ferromagnetic", "kind_of_order_is_decided_in_this_method": false}, "notes_on_the_results": {"notes": ["By Löwdin's projections, Mn's d orbitals hold 5.23 electrons, and dxy + dx²−y² − (dxz + dyz)/2 − dz² is +0.01, with z along the axis of Vzz. These counts move charge from anions to cations, so they compare only between sites with like neighbours, and to about 0.03 electron. A positive imbalance makes Vzz more positive, but uneven p orbitals, which aren't counted, often outweigh it.", "Where the asymmetry is near 1, Vzz's sign and axis say little.", "The remaining notes are on the crystal's structure and ground state.", "The magnetic order is undecided, since the lowest states are too close to rank with confidence."]}, "run_times": {"this_property": ["r²SCAN+rVV10 single point with electric field gradients (31 atoms, 144 k-points, spin-polarised): 52 s on 16 vCPUs (AMD EPYC).", "r²SCAN+rVV10 single point (31 atoms, 144 k-points, spin-polarised): 52 s on 16 vCPUs (AMD EPYC).", "Together these used 28 vCPU-minutes."]}}